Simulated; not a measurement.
{"formula": "AuSiTe", "space_group": "C2/m", "property": "plasma frequency and Fermi velocity", "method": {"name": "r²SCAN+rVV10", "program": "The DFT code and BoltzTraP2 26.3.1", "known_error": "In our tests on 28 metals, its plasma frequencies missed the measured ones by 13% in the median and were mostly too high, most of all in the magnets Fe and FeSn, at 1.7 and 2.6 times the measured."}, "notes": ["BoltzTraP2 interpolated the bands from 396 irreducible k-points. The sums over the Fermi surface are at 300 K, without spin–orbit coupling. The plasma frequency is Drude's, unscreened. All electrons are taken to have one mean free path λ, which isn't calculated. Correlations that make electrons heavier are left out."], "structure": {"cell": {"a": 11.581, "b": 3.179, "c": 9.44, "beta": 123.65}, "sites": [["Au", "4i", 0.2193, 0, 0.3363], ["Si", "4i", 0.1121, 0, 0.6222], ["Te", "4i", 0.0643, 0, 0.8568]], "relaxed_in": "r²SCAN+rVV10", "starting_structure": "a calculated one from the Alexandria database"}, "values": {"plasma_frequency_eV": 5.24, "rms_fermi_velocity_1e5_m_per_s": 9.31, "resistivity_times_mean_free_path_1e-16_ohm_m2": 17.6, "lowest_plasma_frequency_eV": 2.01, "highest_plasma_frequency_eV": 8.17, "resistivity_times_mean_free_path_along_best_axis_1e-16_ohm_m2": 7.77, "resistivity_times_mean_free_path_along_worst_axis_1e-16_ohm_m2": 93.1}, "ground_state": {"method": "r²SCAN+rVV10", "program": "dft", "energy_above_hull_meV_per_atom": 64, "magnetic_order": "none"}, "notes_on_the_results": {"notes": ["The plasma frequency is 8.17 eV along b, 3.42 at 19° from a and 2.01 at 19° from the normal to the ab plane, with a root mean square of 5.24. On their own k-mesh, these sums have 0.29 states per eV and atom at the Fermi level.", "The resistivity times λ is 7.77 × 10⁻¹⁶ Ω m² along b, 32.7 at 17° from a and 93.1 at 17° from the normal to the ab plane, with a harmonic mean of 17.6."]}, "run_times": {"this_property": ["r²SCAN+rVV10 single point with band energies, 3 runs (6 atoms, 400 k-points): from 10 s (bands at 144 k-points) to 13 s (bands at 320 k-points) on 16 vCPUs (AMD EPYC), summing to 35 s.", "BoltzTraP2, band interpolation and Boltzmann transport, 2 runs (6 atoms, 4 bands): 9 s (144 irreducible k-points) and 9 s (396 irreducible k-points) on 4 vCPUs (AMD EPYC).", "Together these used 11 vCPU-minutes."]}}